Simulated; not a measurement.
{"formula": "PbBrF", "space_group": "P4/nmm", "property": "the elastic constants, and the bulk, shear and Young's moduli, in a hybrid", "method": {"name": "small strains in a hybrid, starting from the crystal as relaxed in HSEsol", "program": "dft", "run_in": "HSEsol", "as_run": ["The DFT code strained the relaxed crystal in HSEsol. Its stresses are corrected for a coarse k-mesh by runs of r²SCAN."], "by_quantity": ["bulk modulus: HSEsol, Hill's mean"], "in_general": "The crystal is strained slightly along each independent direction, in the hybrid that relaxed it and its own magnetic order. Each cell's atoms are relaxed on a coarse k-mesh, and r²SCAN's change of stress on a fine one corrects for that, except in a magnetic or correlated insulator, or where a strain nearly closes r²SCAN's gap. The moduli are Hill's means at 0 K. The DFT code relaxes the crystal and each strained cell's atoms, and gives the stresses. Our own scripts combine them and fit the constants."}, "notes": ["The DFT code strained the relaxed crystal in HSEsol. Its stresses are corrected for a coarse k-mesh by runs of r²SCAN."], "structure": {"origin_choice": 2, "cell": {"a": 4.136, "c": 7.569}, "sites": [["Pb", "2c", 0.25, 0.25, 0.192], ["Br", "2c", 0.25, 0.25, 0.6496], ["F", "2a", 0.75, 0.25, 0]], "relaxed_in": "HSEsol", "starting_structure": "a measured one from the Crystallography Open Database"}, "values": {"bulk_modulus_in_GPa": 46, "shear_modulus_in_GPa": 20, "Young's_modulus_in_GPa": 51}, "notes_on_the_results": {"notes": ["Elastic constants in GPa (atoms relaxed under strains of about 1%, x along a and y in the plane of a and b): C₁₁ = 83.2, C₁₂ = 43.5, C₁₃ = 37.1, C₃₃ = 42.8, C₄₄ = 22.0, C₆₆ = 32.9.", "A polycrystal, by Hill's mean: bulk modulus 45.6 GPa, shear modulus 19.6 GPa, Young's modulus 51.4 GPa, Poisson's ratio 0.31.", "Held at HSEsol's lattice and not its own, and with its atoms relaxed, r²SCAN gives a bulk modulus of 55.1 GPa and a shear modulus of 21.6 GPa."]}, "run_times": {"this_calculation": ["r²SCAN relaxation in a fixed cell for the elastic constants, 5 runs (6 atoms, 150 k-points): from 10 s (4 steps) to 18 s (5 steps) on 4 vCPUs (AMD EPYC), summing to 68 s.", "HSEsol relaxation in a fixed cell for the elastic constants, 4 runs (6 atoms, 32 k-points): from 19 s (3 steps) to 36 s (4 steps) on 16 vCPUs (AMD EPYC), summing to 1.9 min.", "r²SCAN single point for the elastic constants, 8 runs (6 atoms): from 4 s (32 k-points) to 8 s (150 k-points) on 4 vCPUs (AMD EPYC), summing to 45 s.", "Together these used 37 vCPU-minutes."]}}